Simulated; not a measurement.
{"fragment": "Pt(CH2CHCH2)(CH2CHCH)", "formula": "PtC6H9", "face": "Pt(111)", "about": "Part of a network of reactions for the thermal atomic layer deposition of Pt on itself. The slab was cut from the crystal at rev-vdW-DF2's lattice (a = 3.954 Å), and is 6.8 Å thick, with its lowest 50% of atoms held. In rev-vdW-DF2's tests of this slab with Cl, CO and an adatom, a finer k-mesh than the energies' moved an energy of adsorption by up to 0.02 eV (1.5%), a wider cell (where the site was the same) by 0.03 eV (1.7%), and more held layers by 0.04 eV (2.7%), where the percentages are of those energies' mean size.", "method": "Plane-wave PAW DFT. rev-vdW-DF2 made the structures and vibrations, from starts that learned potentials proposed, and r²SCAN+rVV10, optB88-vdW and RPBE are single points on those structures. optB88-vdW is close kin to rev-vdW-DF2, so their agreement shows little, and RPBE has no dispersion, so it binds large fragments too weakly. A star marks what is adsorbed. Each fragment is alone in its cell on a clean face, where a film that grows is crowded and rough. Energies are electronic, with no zero-point energy unless they say so. The slab is Pt76, with its lowest 38 atoms held, in a cell of 1.29 nm² by 25 Å, with a dipole correction. Its k-mesh is 2×2 shifted for structures and 3×3 shifted for energies, which are extrapolated from a Gaussian smearing of 0.2 eV. Each energy had a search for lower electronic states. rev-vdW-DF2's also tested for a magnet, and the other methods have spin only where it found one. Free molecules and solids were relaxed in rev-vdW-DF2 too, in cells and meshes of their own, and each method has one cutoff for them and the slab. Atoms count as bonded within 1.22 times the sum of their covalent radii plus 0.1 Å, and hollows of different stacking aren't told apart. Wavenumbers are with the slab held still, so by the reduced mass the stretch of a bond to one of its atoms is too low, by up to about half where that atom is much the lighter.", "search": "The learned potential PET-MAD relaxed 112 starts, which were made by docking it at random sites. It then tried 96 changes to the lowest. Another learned potential relaxed 144 more starts. DFT relaxed 5 of the proposed structures.", "known_errors": ["Against 9 binding energies of H, O and small molecules on Ru, Rh and Ir, derived from measurements, the mean absolute error was 0.33 eV (29% of the mean size) in rev-vdW-DF2, 0.49 (43%) in r²SCAN+rVV10, 0.33 (29%) in optB88-vdW and 0.29 (25%) in RPBE. In rev-vdW-DF2, all of them were too strong. RPBE's error is mostly that of NH₃ and two alkanes, which it binds too weakly or not at all. In rev-vdW-DF2, 7 differences between them of over 0.2 eV (0.61 on average) were 25% off, and 100% had the right sign. So rev-vdW-DF2 missed our pass mark (0.2 eV and 25%, with differences under 50% off and 85% right in sign). Trends between faces are barely tested. No measured case had a halogen, a precursor or a large ligand, or was on Mo or a compound.", "In all 26 whole reactions that were checked against tabulated enthalpies (of metal halides, carbonyls and RuO₄), all four methods put the way from the gaseous precursor to the film too far uphill, by a mean 1.6 to 1.9 eV a molecule (47% to 57% of the mean size). Their spread doesn't show this error, and how it's shared among the steps is unknown.", "A random 75 early fragments were searched again, about three times as hard and from another seed. In rev-vdW-DF2 that found a state over 0.1 eV lower (3% of a mean formation energy) in 6 of them, by at most 0.8 eV. The larger ones among them had had about 50 to 65 starts on PET-MAD, where later ones have 112."], "first_starts_that_became_something_else_on_PET-MAD": {"Pt(CH2CHCH)* + CH2CHCH2*": 4}, "formation_energy_eV": {"reaction": "Pt(solid) + 6 CH4(g) → Pt(CH2CHCH2)(CH2CHCH)* + 7.5 H2(g)", "rev-vdW-DF2": 4.77, "r²SCAN+rVV10": 4.97, "optB88-vdW": 4.79, "RPBE": 6.99, "range": "2.22 eV, 41% of their mean size (0.20 eV without RPBE)", "signs": "agree"}, "in_rev-vdW-DF2": {"bonded": "Pt to 3 Pt; C to 1 Pt (×4)", "bonds_to_the_slab_Å": {"Pt1–Pt(s)": [2.6, 2.62, 2.65], "C7–Pt(s)": [2.13], "C10–Pt(s)": [2.08], "C12–Pt(s)": [2.27], "C14–Pt(s)": [2.15]}, "own_bonds_Å": {"Pt1–C2": 2.13, "Pt1–C5": 2.19, "C2–C5": 1.43, "C5–C7": 1.47, "Pt1–C10": 2.03, "C10–C12": 1.47, "C12–C14": 1.42}, "bader_charge_e": 0.22, "bader_charges_e": {"Pt1": 0.2, "C2": -0.09, "C5": -0.07, "C7": -0.05, "C10": -0.14, "C12": -0.04, "C14": -0.05}, "work_function_eV": {"clean": 5.95, "with_it": 4.7}, "d_band_centre_of_the_bonded_atoms_when_clean_eV": -2.18, "largest_move_of_a_slab_atom_Å": 0.27, "wavenumbers_cm-1": "65 82 102 115 117 133 171 195 314 334 384 395 422 434 497 520 597 709 758 774 820 875 884 916 932 941 961 994 1025 1026 1170 1189 1191 1197 1350 1352 1403 1436 1443 2949 2969 2998 3012 3014 3027 3031 3098 3114", "poses_and_their_eV_above_it_on_the_structures_mesh": [["Pt to 3 Pt; C to 1 Pt (×4)", 0.0], ["Pt to 3 Pt; C to 1 Pt (×4)", 0.11], ["Pt to 3 Pt; C to 1 Pt (×3)", 0.13], ["Pt to 3 Pt; C to 1 Pt (×2); C to 2 Pt", 0.2]], "structure_Å": "Pt1 0.00 0.00 1.97; C2 0.85 0.64 3.82; H3 1.91 0.39 3.88; H4 0.24 0.29 4.66; C5 0.44 1.82 3.12; H6 -0.54 2.24 3.34; C7 1.37 2.70 2.39; H8 1.17 3.76 2.59; H9 2.43 2.45 2.56; C10 -0.23 -2.00 2.17; H11 -1.11 -2.31 2.76; C12 0.90 -2.94 2.24; H13 0.62 -3.97 2.49; C14 2.27 -2.60 2.30; H15 2.98 -3.35 2.65; H16 2.56 -1.56 2.47; Pt(s) -0.77 -1.79 0.17; Pt(s) -1.15 1.12 -0.07; Pt(s) 1.64 -0.05 -0.07; Pt(s) 1.19 2.69 0.27; Pt(s) 1.90 -2.90 0.20"}, "run_times": ["a search for a fragment's poses with the learned potential PET-MAD (92 atoms): 879 s on 16 vCPUs (AMD EPYC).", "relaxations with a learned potential, and not DFT (92 atoms): 23 s on one shared H100.", "rev-vdW-DF2 relaxation of a slab, 6 runs (76 to 92 atoms): 85 to 854 s each on 16 vCPUs (AMD EPYC, Intel Xeon).", "rev-vdW-DF2 single point on a slab, with a search for lower electronic states, 3 runs (76 to 92 atoms): 26 to 932 s each on 16 vCPUs (AMD EPYC, Intel Xeon).", "r²SCAN+rVV10 single point on a slab, with a search for lower electronic states, 2 runs (76 to 92 atoms): 201 to 322 s each on 16 vCPUs (AMD EPYC).", "optB88-vdW single point on a slab, with a search for lower electronic states, 2 runs (76 to 92 atoms): 106 to 120 s each on 16 vCPUs (AMD EPYC).", "RPBE single point on a slab, with a search for lower electronic states, 2 runs (76 to 92 atoms): 88 to 134 s each on 16 vCPUs (Intel Xeon).", "rev-vdW-DF2 force constants of an adsorbate by finite differences in the DFT code, 3 runs (92 atoms): 740 to 2,769 s each on 16 vCPUs (AMD EPYC, Intel Xeon)."]}